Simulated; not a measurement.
{"material": "amorphous Zr₂Al₂O₇", "defect": "interstitial O", "method": "These results are calculated by density functional theory, in the hybrid HSE06 unless a key names another functional. The film is modelled by 6 periodic cells, with no surface, which were chosen from 8 for a low energy and a wide gap. First the learned potential PET-MAD-S 1.6 quenched them from the melt at about 60 K/ps, with springs to keep hot anions from pairing. r²SCAN then aged each by keeping whichever of over 100 local disturbances lowered it, and r²SCAN+rVV10 relaxed it to zero stress. Plain r²SCAN then relaxed its atoms once more. Each site is a random hollow of a cell. The film only relaxes about the defect, and isn't melted or annealed with it. The search can move the defect by a bond or more, and to another place at each charge. Our plane-wave PAW DFT code relaxed each charge at fixed volume and spin, first in r²SCAN (500 eV) from distorted starts and from the neighbouring charges' structures, and then in HSE06 (450 eV) from the best of those, at Γ. Spin–orbit coupling and zero-point motion are left out. Charged cells have Kumagai and Oba's correction, and vertical levels that of Gake et al., both in our own code, with the film's dielectric constants from perturbation theory in r²SCAN, at Γ in one to three of its cells.", "known_error": "In our tests, mostly on vacancies, H and main-group guests in oxides and nitrides, a site's thermodynamic level in HSE06 moved by 0.05 eV in VASP at the same structures (root mean square), by 0.2 in a cell four times as large, and by 0.2 with 60% more starts, which moved a mean of six sites by 0.1. Most hardly moved, and a few by 1 eV or more. Those starts moved HSE06's vertical levels by 0.4 eV, and formation energies in both HSE06 and r²SCAN by 0.2, apart from two sites in Si₃N₄. Where we compared them, HSE06's gaps of such cells lay from about 1.5 eV under measured ones (SiO₂ and AlN) to about 1 over (Nb₂O₅), so whether a level near an edge is in a real film's gap isn't settled.", "check_against_measurements": "In HSE06, eleven vertical levels in amorphous oxides were 0.9 eV from measured absorption, photoemission and detrapping energies (root mean square), which misses our bar of 0.6, though an absorption also has the attraction that these leave out. The error in a change was 1.2 eV, against 2.1 for predicting none. HSE06's thermodynamic levels in two silicate glasses failed against redox potentials in melts: under 80% of pairs were in order, and changes were worse than predicting none. A melt compensates each charge and these cells don't, and the errors follow the defect's charge, by about 1 eV for each unit.", "definitions": "A level is the Fermi level at which two relaxed charges are equal in energy, whatever barrier lies between them. A vertical level keeps the atoms of its first charge, and has no attraction between electron and hole. Each method's edges are its own highest filled and lowest empty levels of the same cell with nothing added. They can be tail states, and they and the film's own traps can lie on the miscoordinated atoms that a fast quench leaves. U is the level at which a charge gains an electron less that at which it loses one. It is given only at sites where every carrier is on or beside the defect, so its mean needn't be the difference of the mean levels. A carrier counts as spread if under about half of it lies in a sphere of 15 atoms' volume. So small a cell can't hold a shallow, hydrogen-like state. A state with no unpaired electron is spin-restricted. Each method has its own state of each charge, which is the lowest that it found, except that one with a spread carrier has to be 0.7 eV lower to count, and one with a carrier trapped elsewhere 0.5 eV. Charges that weren't tried can be lower, as the film itself can trap further carriers. A bond is any contact within 0.45 Å of the covalent radii's sum that no third atom bridges at over 80°. Formation energies have the Fermi level at the method's own valence edge, and exchange atoms with O₂ molecules. They leave out what the glass itself gained, where undoing the defect shows a gain. An atom's spin or share is that in its Voronoi cell.", "charges_tried": ["+1", "0", "−1", "−2"], "site": "4 of 6", "place_angstrom": [2.78, 8.82, 6.78], "the_host_cells_atoms_by_number_of_bonds_in_r2scan": {"Al": {"4": 10, "5": 8, "6": 2}, "O": {"2": 2, "3": 54, "4": 13, "5": 1}, "Zr": {"5": 1, "6": 8, "7": 10, "8": 1}}, "structure_before_relaxing_made_from_the_r2scan_host": {"lattice_angstrom": [[10.825, 0.363, -0.146], [0.36, 10.8, 0.11], [-0.147, 0.114, 10.931]], "positions_angstrom": {"Al1": [8.62, 1.6, 8.9], "Al2": [7.58, 10.21, 0.3], "Al3": [9.9, 3.07, 6.56], "Al4": [7.28, 7.01, 9.49], "Al5": [2.55, 7.29, 1.94], "Al6": [4.23, 2.61, 1.33], "Al7": [7.4, 5.77, 1.21], "Al8": [0.47, 0.32, 7.69], "Al9": [0.63, 0.97, 4.49], "Al10": [3.41, 1.1, 4.15], "Al11": [5.43, 6.5, 3.53], "Al12": [4.3, 4.5, 7.26], "Al13": [2.96, 9.18, 3.81], "Al14": [6.0, 3.12, 3.83], "Al15": [-0.04, 1.85, 0.77], "Al16": [7.26, 8.46, 2.86], "Al17": [5.66, 9.37, 5.38], "Al18": [8.4, 4.58, 8.65], "Al19": [2.14, 2.72, 6.81], "Al20": [8.94, 8.15, 7.1], "O21": [10.21, 2.54, 4.97], "O22": [6.53, 9.32, 1.5], "O23": [3.67, 8.76, 9.24], "O24": [0.43, 10.71, 1.55], "O25": [4.21, 10.71, 0.08], "O26": [4.81, 0.51, 8.17], "O27": [4.79, 2.16, 4.75], "O28": [2.15, 1.82, 5.27], "O29": [8.53, 4.0, 7.0], "O30": [3.69, 6.69, 3.3], "O31": [4.61, 6.11, 6.29], "O32": [0.76, 6.1, 5.64], "O33": [2.18, 10.78, 3.63], "O34": [6.29, 4.76, 0.22], "O35": [-0.23, 4.74, 3.29], "O36": [3.4, 4.2, 1.33], "O37": [8.05, 9.9, 3.7], "O38": [4.32, 10.17, 4.61], "O39": [8.63, 4.89, 4.64], "O40": [10.26, 11.22, 3.91], "O41": [4.17, 5.38, 8.77], "O42": [3.5, 7.03, 0.4], "O43": [6.34, 9.62, 10.0], "O44": [1.32, 6.0, 1.52], "O45": [7.97, 8.26, 8.53], "O46": [9.11, 2.29, 1.45], "O47": [7.23, 1.41, 7.67], "O48": [8.36, 7.0, 5.92], "O49": [5.66, 8.69, 7.03], "O50": [9.15, 9.68, 1.04], "O51": [2.59, 8.17, 5.22], "O52": [3.8, 2.76, 7.63], "O53": [1.46, 5.86, 9.66], "O54": [1.82, 1.6, 0.18], "O55": [6.36, 6.85, 2.08], "O56": [3.65, 8.99, 2.11], "O57": [10.57, 7.65, 7.48], "O58": [10.7, 8.15, 10.39], "O59": [1.82, 1.35, 8.07], "O60": [0.53, 3.49, 7.22], "O61": [8.59, 10.71, 9.57], "O62": [8.31, 6.47, 10.85], "O63": [1.35, 8.34, 2.83], "O64": [5.57, 7.18, 9.95], "O65": [4.28, 2.88, 10.47], "O66": [8.04, 4.44, 2.07], "O67": [5.87, 3.84, 6.74], "O68": [10.41, 8.63, 4.76], "O69": [6.79, 1.08, 0.3], "O70": [8.05, 3.19, 9.64], "O71": [8.78, 9.86, 6.69], "O72": [3.44, 1.49, 2.39], "O73": [2.33, 7.25, 7.62], "O74": [7.53, 2.31, 4.31], "O75": [1.0, 10.54, 6.13], "O76": [5.95, 4.93, 4.22], "O77": [0.12, 3.72, 0.63], "O78": [2.59, 4.58, 6.71], "O79": [10.08, 1.5, 10.01], "O80": [9.78, 1.59, 7.48], "O81": [2.48, 4.45, 4.0], "O82": [8.9, 7.62, 2.83], "O83": [6.11, 8.03, 4.27], "O84": [0.55, 2.24, 2.78], "O85": [1.88, 9.37, 0.04], "O86": [9.94, 5.39, 8.88], "O87": [7.17, 5.76, 8.25], "O88": [0.75, 9.53, 8.53], "O89": [5.77, 2.88, 2.13], "O90": [6.55, 10.82, 5.9], "Zr91": [4.49, 7.41, 8.03], "Zr92": [0.79, 5.48, 7.75], "Zr93": [1.76, 7.99, 9.61], "Zr94": [8.18, 0.37, 4.97], "Zr95": [7.35, 2.85, 0.66], "Zr96": [2.52, 10.81, 1.46], "Zr97": [4.41, 5.19, -0.19], "Zr98": [9.41, 3.4, 3.21], "Zr99": [10.46, 10.26, 10.58], "Zr100": [5.48, 1.82, 6.74], "Zr101": [9.79, 6.57, 4.32], "Zr102": [1.53, 4.06, 2.33], "Zr103": [7.21, 5.27, 6.0], "Zr104": [2.76, 5.99, 5.14], "Zr105": [10.26, 9.55, 2.82], "Zr106": [10.56, 6.12, 10.76], "Zr107": [4.77, 8.91, 11.19], "Zr108": [3.39, 1.39, 9.45], "Zr109": [0.95, 8.51, 6.37], "Zr110": [7.04, 10.16, 8.16], "O111": [2.78, 8.82, 6.78]}}, "gap_in_hse06_ev": 5.17, "gap_in_r2scan_ev": 4.0, "levels": [{"charges": "+1/0", "above_valence_edge_in_hse06_ev": 0.39, "below_conduction_edge_in_hse06_ev": 4.79, "above_valence_edge_in_r2scan_ev": 0.18}, {"charges": "0/−1", "above_valence_edge_in_hse06_ev": 2.16, "below_conduction_edge_in_hse06_ev": 3.01, "above_valence_edge_in_r2scan_ev": 1.15}, {"charges": "−1/−2", "above_valence_edge_in_hse06_ev": 1.44, "below_conduction_edge_in_hse06_ev": 3.73, "above_valence_edge_in_r2scan_ev": 0.8}, {"charges": "0/−2", "above_valence_edge_in_hse06_ev": 1.8, "below_conduction_edge_in_hse06_ev": 3.37, "above_valence_edge_in_r2scan_ev": 0.97}], "vertical_levels": [{"from_charge": "+1", "to_charge": "0", "above_valence_edge_in_hse06_ev": 3.05, "below_conduction_edge_in_hse06_ev": 2.12}, {"from_charge": "−1", "to_charge": "−2", "above_valence_edge_in_hse06_ev": 3.24, "below_conduction_edge_in_hse06_ev": 1.93}], "u_by_charge_in_hse06_ev": {"0": 1.78, "−1": -0.72}, "gained_by_the_glass_itself_in_r2scan_ev": 0.07, "states_in_hse06": [{"charge": "+1", "unpaired_electrons": 1, "carriers": "on or beside the defect", "lowest_of_the_charges_tried_at_fermi_levels": "below 0.39 eV", "formation_energy_in_hse06_ev": 0.66, "formation_energy_in_r2scan_ev": 0.72, "correction_included_in_hse06_ev": 0.2, "bonds_of_the_added_O": "O at 1.31, Al at 1.92, Al at 2.02 Å", "O_atoms_that_moved_over_1.2_angstrom_and_may_have_moved_the_defect": 2, "new_bonds_between_anions": ["O38–O111 at 1.31 Å"], "atoms_with_most_spin": [{"atom": "O38", "spin": 0.58, "from_the_added_atom_angstrom": 1.3, "bonds": "O at 1.31, Al at 1.99 Å"}, {"atom": "O111", "spin": 0.35}], "other_minima": [{"uncorrected_energy_over_this_in_hse06_ev": -0.36, "unpaired_electrons": 1, "carriers": "some trapped elsewhere in the film"}, {"uncorrected_energy_over_this_in_hse06_ev": 0.93, "unpaired_electrons": 3, "carriers": "some trapped elsewhere in the film"}, {"uncorrected_energy_over_this_in_hse06_ev": 1.44, "unpaired_electrons": 3, "carriers": "some trapped elsewhere in the film"}], "unpaired_electrons_tried_in_either_method": [1, 3], "starts": {"HSE06": 4, "r²SCAN": 27}, "largest_force_ev_per_angstrom": 0.032, "relaxed_positions_of_atoms_that_moved_over_0.15_angstrom": {"Al6": [4.21, 2.79, 1.29], "Al10": [3.21, 1.48, 4.05], "Al13": [2.9, 9.06, 3.71], "Al17": [6.27, 9.19, 5.31], "O21": [10.0, 2.37, 4.97], "O27": [4.64, 2.27, 4.81], "O28": [1.99, 1.89, 5.27], "O33": [2.34, 10.79, 3.7], "O36": [3.45, 4.4, 1.3], "O37": [7.63, 9.73, 4.08], "O38": [4.96, 10.88, 3.87], "O40": [10.14, 11.07, 3.86], "O49": [5.86, 8.61, 6.98], "O72": [3.11, 1.96, 2.36], "O74": [7.4, 2.22, 4.37], "O83": [6.26, 7.68, 4.32], "O111": [4.65, 9.75, 4.46]}}, {"charge": "0", "unpaired_electrons": 0, "carriers": "on or beside the defect", "lowest_of_the_charges_tried_at_fermi_levels": "above 0.39 eV and below 1.80 eV", "formation_energy_in_hse06_ev": 1.05, "formation_energy_in_r2scan_ev": 0.9, "bonds_of_the_added_O": "O at 1.46, Al at 1.77, Zr at 2.12 Å", "O_atoms_that_moved_over_1.2_angstrom_and_may_have_moved_the_defect": 1, "new_bonds_between_anions": ["O49–O111 at 1.46 Å"], "other_minima": [{"uncorrected_energy_over_this_in_hse06_ev": 0.17, "unpaired_electrons": 0}, {"uncorrected_energy_over_this_in_hse06_ev": 0.5, "unpaired_electrons": 0}, {"uncorrected_energy_over_this_in_hse06_ev": 0.77, "unpaired_electrons": 0}], "unpaired_electrons_tried_in_either_method": [0, 2], "starts": {"HSE06": 4, "r²SCAN": 30}, "largest_force_ev_per_angstrom": 0.033, "relaxed_positions_of_atoms_that_moved_over_0.15_angstrom": {"Al7": [7.52, 5.88, 1.44], "Al11": [5.33, 6.45, 3.42], "Al15": [0.03, 1.95, 0.66], "Al17": [5.52, 9.42, 5.15], "O21": [10.36, 2.69, 4.93], "O22": [6.55, 9.17, 1.53], "O34": [6.54, 4.72, 0.07], "O38": [4.23, 10.24, 4.41], "O40": [10.2, 11.38, 3.98], "O46": [9.2, 2.39, 1.35], "O47": [7.28, 1.34, 7.53], "O49": [5.99, 8.48, 7.31], "O51": [2.45, 8.18, 5.15], "O55": [5.85, 6.46, 1.76], "O63": [1.34, 8.45, 2.73], "O68": [10.38, 8.57, 4.56], "O69": [6.86, 1.05, 0.52], "O74": [7.47, 2.26, 4.45], "O77": [0.22, 3.8, 0.52], "O82": [8.35, 7.11, 2.75], "O83": [6.03, 8.02, 4.13], "O84": [0.59, 2.38, 2.63], "Zr97": [4.68, 5.31, -0.01], "Zr105": [10.36, 9.81, 2.81], "O111": [4.74, 8.81, 6.62]}}, {"charge": "−1", "unpaired_electrons": 1, "carriers": "on or beside the defect", "formation_energy_in_hse06_ev": 3.21, "formation_energy_in_r2scan_ev": 2.05, "correction_included_in_hse06_ev": 0.02, "bonds_of_the_added_O": "Zr at 2.04, Zr at 2.28 Å", "atoms_with_most_spin": [{"atom": "O111", "spin": 0.82}, {"atom": "O51", "spin": 0.15, "from_the_added_atom_angstrom": 2.2, "bonds": "Al at 1.80, Zr at 2.20, Zr at 2.26, Zr at 2.45 Å"}], "unpaired_electrons_tried_in_either_method": [1], "starts": {"HSE06": 2, "r²SCAN": 28}, "largest_force_ev_per_angstrom": 0.037, "relaxed_positions_of_atoms_that_moved_over_0.15_angstrom": {"Al12": [4.25, 4.64, 7.33], "Al13": [3.14, 9.2, 3.84], "Al17": [6.03, 9.61, 5.11], "O21": [10.05, 2.43, 4.96], "O23": [3.86, 8.52, 9.16], "O31": [4.47, 6.19, 6.23], "O34": [6.31, 4.59, 0.21], "O37": [7.57, 9.9, 4.02], "O38": [4.48, 10.26, 4.51], "O40": [10.13, 11.14, 3.77], "O47": [7.15, 1.49, 7.89], "O49": [5.85, 8.87, 6.8], "O55": [6.48, 6.75, 2.2], "O57": [10.46, 7.66, 7.36], "O64": [5.8, 7.07, 10.5], "O67": [5.81, 3.95, 6.82], "O73": [2.12, 7.22, 7.62], "O75": [0.67, 10.61, 6.1], "O82": [8.94, 7.78, 2.91], "O90": [6.6, 11.1, 6.0], "Zr91": [4.11, 8.01, 7.26], "Zr93": [1.91, 7.9, 9.65], "Zr100": [5.45, 1.94, 6.85], "Zr104": [2.69, 5.88, 5.05], "Zr105": [10.41, 9.46, 2.77], "O111": [2.93, 9.62, 6.88]}}, {"charge": "−2", "unpaired_electrons": 0, "lowest_of_the_charges_tried_at_fermi_levels": "above 1.80 eV", "formation_energy_in_hse06_ev": 4.65, "formation_energy_in_r2scan_ev": 2.84, "correction_included_in_hse06_ev": 0.21, "bonds_of_the_added_O": "Al at 1.82, Al at 1.94, Zr at 2.02 Å", "O_atoms_that_moved_over_1.2_angstrom_and_may_have_moved_the_defect": 1, "other_minima": [{"uncorrected_energy_over_this_in_hse06_ev": 0.09, "unpaired_electrons": 0}], "unpaired_electrons_tried_in_either_method": [0], "starts": {"HSE06": 3, "r²SCAN": 16}, "largest_force_ev_per_angstrom": 0.025, "relaxed_positions_of_atoms_that_moved_over_0.15_angstrom": {"Al10": [3.49, 1.31, 4.12], "Al13": [3.24, 9.3, 4.13], "Al17": [5.55, 9.49, 5.43], "O23": [3.77, 8.65, 9.18], "O27": [4.82, 2.34, 4.82], "O31": [4.49, 6.13, 6.1], "O32": [0.63, 5.98, 5.58], "O36": [3.46, 4.28, 1.19], "O38": [4.62, 10.5, 4.23], "O41": [4.24, 5.68, 8.69], "O45": [8.08, 8.29, 8.64], "O49": [6.06, 8.66, 7.07], "O51": [2.09, 7.98, 4.68], "O56": [3.48, 8.93, 2.28], "O57": [10.48, 7.65, 7.35], "O63": [0.9, 8.22, 2.38], "O64": [5.76, 7.16, 10.38], "O67": [5.85, 3.94, 6.85], "O68": [10.24, 8.56, 4.7], "O72": [3.29, 1.74, 2.39], "O73": [2.18, 7.36, 7.44], "O90": [6.5, 10.92, 6.0], "Zr91": [4.31, 7.75, 7.47], "Zr97": [4.5, 5.41, -0.27], "Zr102": [1.59, 4.0, 2.19], "Zr104": [2.62, 5.93, 5.0], "Zr109": [0.84, 8.47, 6.21], "O111": [3.88, 8.98, 5.94]}}]}